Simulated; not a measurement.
{"formula": "Gd2CF2", "space_group": "P-3m1", "property": "lattice thermal conductivity", "of": {"temperature_K": 600}, "method": {"name": "the phonons' Boltzmann equation with three-phonon, four-phonon and isotope scattering but none by spins, and wave-like tunnelling between branches, on forces from r²SCAN", "program": "The DFT code, phono3py 4.13 and FourPhonon 1.3, with our own scripts for the force constants", "known_error": "In our test of r²SCAN near 300 K on 7 crystals with such strongly damped phonons, it was typically a factor of 1.4 from the measured value, and mostly too low. None of those was a metal or a magnet, or held hydrogen."}, "notes": ["The crystal is taken as perfectly ordered, and any mixing of its elements on one kind of site, as in a solid solution, would usually lower the conductivity, and greatly if their masses differ widely.", "The conductivity is a mean over directions, for the perfect lattice as it is at 0 K, whether or not that survives to this temperature.", "The force constants were fitted to the forces in 68 randomly displaced supercells, with Born charges found by perturbation theory with PBEsol, on the crystal as relaxed in that.", "The strongest bonds set the cubic forces' share, which says little of a loosely held atom.", "The carriers' medians are weighted by the heat that each mode carries, and that of the free path needn't be the product of the other two. These medians follow whichever modes still carry the heat, so more scattering can raise them.", "Branches are counted from the lowest at each wavevector.", "The phonons' mesh has 2,601 wavevectors, and a listed mode's share of the heat is that of all its equivalent wavevectors together. The modes nearest Γ also stand for the longer waves that the mesh misses, so their shares, and those of the lowest frequencies, depend on the mesh.", "Tunnelling between branches is in the conductivity, and is left out of the shares of the heat and of the medians.", "The heat capacity and the diffusivity too are the vibrations' alone.", "Wavevectors q are in the reciprocal axes of the conventional cell.", "The remaining notes are on the crystal's structure and ground state.", "The gap in r²SCAN is typically 20 to 30% too narrow, by our tests.", "r²SCAN can choose the wrong magnetic order, or give one to a crystal that really has none."], "caution": "Some of these results are doubtful; see the notes after them.", "structure": {"cell": {"a": 3.723, "c": 6.435}, "sites": [["Gd", "2d", "1/3", "2/3", 0.2146], ["C", "1a", 0, 0, 0], ["F", "2d", "1/3", "2/3", 0.6128]], "relaxed_in": "r²SCAN", "starting_structure": "a calculated one from the Materials Project"}, "values": {"conductivity_W_per_m_K": 2.9, "conductivity_by_axis_W_per_m_K": {"a": 3.3, "b": 3.3, "c": 2.1}, "isotopically_pure_conductivity_W_per_m_K": 2.9, "conductivity_in_100_nm_grains_W_per_m_K": 2.4, "conductivity_by_axis_within_one_100_nm_grain_W_per_m_K": {"a": 2.8, "b": 2.8, "c": 1.7}, "frequency_below_which_heat_is_carried_in_100_nm_grains_cm-1": {"50%": 83, "90%": 318}, "percent_of_heat_by_the_lowest_three_branches_in_100_nm_grains": 62, "lattice_thermal_diffusivity_mm2_per_s": 1.1, "isochoric_heat_capacity_MJ_per_m3_K": 2.59, "heat_carriers": {"median_free_path_nm": 9.0, "median_speed_km_per_s": 2.6, "median_lifetime_ps": 3.8, "percent_of_heat_capacity_that_carries_half_the_heat": 1.6}, "frequency_below_which_heat_is_carried_cm-1": {"50%": 67, "90%": 239}, "percent_of_heat_by_frequency_cm-1": {"0 to 50": 36, "50 to 100": 30, "100 to 150": 16, "150 to 200": 6, "200 to 250": 2, "250 to 300": 1, "300 to 350": 2, "350 to 400": 2, "400 to 450": 2, "over 450": 4}, "percent_of_heat_by_branch": {"1": 18, "2": 23, "3": 27, "4": 6, "5": 8, "6": 5, "7 to 15": 13}, "modes_that_carry_the_most_heat": [{"branch": 3, "at": "q = (1/17, 0, 0)", "equivalent_wavevectors": 6, "frequency_cm-1": 31, "speed_km_per_s": 5.1, "lifetime_ps": 31, "percent_of_heat": 6.8}, {"branch": 1, "at": "q = (1/17, 0, 0)", "equivalent_wavevectors": 6, "frequency_cm-1": 18, "speed_km_per_s": 2.8, "lifetime_ps": 43, "percent_of_heat": 2.9}, {"branch": 3, "at": "q = (1/17, 0, 1/9)", "equivalent_wavevectors": 6, "frequency_cm-1": 44, "speed_km_per_s": 5.0, "lifetime_ps": 16, "percent_of_heat": 2.8}, {"branch": 3, "at": "q = (1/17, 1/17, 1/9)", "equivalent_wavevectors": 12, "frequency_cm-1": 61, "speed_km_per_s": 4.7, "lifetime_ps": 7.2, "percent_of_heat": 1.9}, {"branch": 2, "at": "q = (1/17, 0, 0)", "equivalent_wavevectors": 6, "frequency_cm-1": 19, "speed_km_per_s": 3.0, "lifetime_ps": 24, "percent_of_heat": 1.9}, {"branch": 3, "at": "q = (0, 1/17, 1/9)", "equivalent_wavevectors": 6, "frequency_cm-1": 42, "speed_km_per_s": 4.8, "lifetime_ps": 10, "percent_of_heat": 1.8}, {"branch": 2, "at": "q = (0, 1/17, 1/9)", "equivalent_wavevectors": 6, "frequency_cm-1": 26, "speed_km_per_s": 2.9, "lifetime_ps": 26, "percent_of_heat": 1.6}, {"branch": 3, "at": "q = (1/17, 1/17, 0)", "equivalent_wavevectors": 6, "frequency_cm-1": 53, "speed_km_per_s": 4.9, "lifetime_ps": 8.7, "percent_of_heat": 1.3}], "heat_capacity_weighted_anharmonic_linewidth_percent_of_frequency": 6.3, "cubic_forces_at_classical_thermal_displacements_percent_of_harmonic": 23, "four_phonon_percent_of_heat_carrying_phonons_scattering": 12, "tunnelling_percent_of_conductivity": 11}, "ground_state": {"method": "r²SCAN", "program": "dft", "energy_above_hull_meV_per_atom": 0, "magnetic_order": "antiferromagnetic"}, "notes_on_the_results": {"notes": ["The forces are those of the antiferromagnetic state that was calculated, at 0 K. Its spins then have less symmetry than the crystal, so the fit averages the force constants over their domains, and misses the harmonic forces by 1.4%. Heat that the spins carry is left out, and so is their scattering of phonons. That scattering would lower the lattice's part, above all where the spins are disordered. In our test at 300 K, MnF₂, MnO and MnTe, and NiO and Fe₂O₃ with a U, came out at 0.7 to 1.4 times their measured conductivities, but Cr₂O₃ at 3.4 times.", "The conductivity would be 13% higher without four-phonon scattering, and unchanged in the relaxation-time approximation.", "Our own correction for the longest sound waves, which phono3py's mesh samples poorly, gives 9% of the conductivity.", "The grains' walls are taken to scatter every phonon. The conductivity in grains includes 0.32 W/(m K) of tunnelling, which was calculated again with the walls' scattering added to the modes' widths. The values by axis within one grain include tunnelling.", "Tunnelling isn't calculated again for the mean values without four-phonon scattering and with one isotope of each element, but is held at 0.32 W/(m K).", "By the fitted force constants, the lowest optical mode at Γ is 99 cm⁻¹, moving the atoms mostly perpendicular to c, with 99% of its kinetic energy on Gd; and the lowest mode of the waves that double the cell, at A, is 57 cm⁻¹, moving the atoms mostly perpendicular to c, with 96% of its kinetic energy on Gd. A mode can be low because its atoms are heavy, so these shares needn't show which atom is held most loosely.", "At 600 K its phonons are strongly damped. Heat then also shifts their frequencies, which is left out, and can change the value by a third or more.", "A separate calculation of its harmonic spectrum, by frozen waves, found no imaginary mode at its own wavevectors."]}, "run_times": {"this_property": ["Drawing of randomly displaced supercells: 2 s on 4 vCPUs (Intel Xeon).", "r²SCAN single point, 69 runs (spin-polarised): from 14 s (30 atoms, 15 k-points) to 1.9 min (50 atoms, 10 k-points) on 16 vCPUs, summing to 39 min.", "r²SCAN single point, 3 runs (18 k-points, spin-polarised): from 77 s (30 atoms) to 2.7 min (40 atoms) on 4 vCPUs (Intel Xeon), summing to 5.4 min.", "PBEsol single point, 2 runs (10 atoms, spin-polarised): 5 s (54 k-points) and 14 s (224 k-points) on 4 vCPUs (Intel Xeon 6975P-C).", "PBEsol relaxation (10 atoms, 54 k-points, spin-polarised, 7 steps): 6 s on 16 vCPUs (AMD EPYC).", "PBEsol single point with band energies, 2 runs (10 atoms, 224 k-points, spin-polarised): 6 s (bands at 46 k-points) and 8 s (bands at 141 k-points) on 16 vCPUs (AMD EPYC).", "PBEsol single point with band energies (10 atoms, 224 k-points, bands at 9 k-points, spin-polarised): 19 s on 4 vCPUs (Intel Xeon Platinum 8488C).", "PBEsol DFPT permittivity and Born charges with their ground state (10 atoms, 168 k-points, 672-point k-mesh for the field's response in a reduced basis, 1,440-point k-mesh for the sum of the electric susceptibility, spin-polarised): 4.1 min on 16 vCPUs (AMD EPYC).", "phono3py and FourPhonon, phonon Boltzmann transport with three-phonon scattering and randomly sampled four-phonon processes, after a fit of force constants to given forces (5 atoms, 2,601 three-phonon q-points): 3.3 min on 16 vCPUs (AMD EPYC).", "Together these used 13 vCPU-hours."]}}